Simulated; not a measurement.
{"formula": "Ca2Al3Sn", "space_group": "R-3m", "property": "Bader charges", "method": {"name": "r²SCAN, with Bader's analysis of the density", "program": "our DFT code", "known_error": "In our tests on over 100 crystals, our DFT code's and VASP's mean charges of an element differed by 0.01 e in the median, and by about 0.3 e at most, in perchlorates, where our DFT code's match a calculation with all the electrons."}, "notes": ["A Bader charge is not an oxidation state: in a salt it's usually smaller, and in an alloy it also counts how the atoms share the space.", "Our own script averages the atoms' charges, and gives any maximum of the density on a bond between two like atoms of a non-metal or metalloid to those atoms.", "Electrons between the atoms, as in an electride, count as an atom's unless the density has a maximum there.", "The values leave out spin–orbit coupling."], "values": {"mean_charges_e": {"Ca": 1.29, "Al": -0.33, "Sn": -1.6}, "mean_basin_volumes_Å3": {"Ca": 15.0, "Al": 23.1, "Sn": 36.2}}, "structure": {"cell": {"a": 5.584, "c": 15.037}, "sites": [["Ca", "6c", 0, 0, 0.3811], ["Al", "9d", 0.5, 0, 0.5], ["Sn", "3a", 0, 0, 0]], "relaxed_in": "r²SCAN", "starting_structure": "a calculated one from the Alexandria database"}, "ground_state": {"method": "r²SCAN", "program": "our DFT code", "energy_above_hull_meV_per_atom": 32, "magnetic_order": "none"}, "run_times": {"this_property": ["Our DFT code, r²SCAN single point with Bader charges (6 atoms, 9×9×9 k-mesh): 12 s on 4 vCPUs (AMD EPYC)."]}}